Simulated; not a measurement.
{"material": "amorphous SiO₂/largely crystalline HfO₂ with an oxide layer of 75% Ba and 25% Nb", "family": "dipole layers between amorphous silica and largely crystalline hafnia", "design": {"dopant": "Nb", "codopant": "Ba", "share": 75}, "added_cations_1e14_per_cm2": {"Ba": 5.44, "Nb": 1.81}, "method": "Learned potentials made this structure. NEP89 quenched the two films, and PET-MAD relaxed them, and then, with every mass set to 25 u, melted the middle of the stack at 5000 K, held it at 3200 K for 4.5 ps, cooled it to 1400 K in 9 ps and then to 100 K, and relaxed it. r²SCAN at 500 eV (PAW, Γ point, dipole correction) then relaxed it for up to 12 steps, towards 0.12 eV/Å. Atoms tagged 0 stayed where the potentials put them, and those tagged 2 moved as one body. The undoped stacks' and crystalline oxides' values were calculated beforehand in the DFT code, with the same PAW files. A threshold shift is the vacuum step of a blank, which is the same stack with a layer of HfO₂, less this stack's.", "check_against_measurements": "This method missed its check: for six elements, differences between mean shifts were 0.32 V off, where 0.25 was allowed and predicting no change gives 0.44. That supports a large change's direction, and not its size. The other quantities are unchecked. No measured shift was compared for Ba. No measured shift was compared for Nb.", "limits": "There is no silicon channel, gate metal or fixed charge, and the layer was put at the interface by hand. The potentials have no explicit long-range electrostatics. PET-MAD's energies favour large dipoles more than r²SCAN's do, so it probably exaggerates differences between layers. The slab's free faces can set its gap. The melt's height is fixed by an assumed volume for each oxide, which the added thickness mostly repeats.", "note": "This is one small glass. Its step scatters from glass to glass by 0.6 to 1.2 V, depending on the layer, so only the mean of many is a prediction. A state's shares are as the DFT code divides it among the atoms, and another division would give other shares.", "zero_of_the_shifts": "The blank only adds HfO₂ to HfO₂, which should shift nothing, yet its vacuum step lies 0.26 ± 0.05 V from that of the stack with no layer, for an unknown cause. So the zero of these shifts is unsure by about that much, and those from the blank were mostly more negative than the measured ones.", "threshold_shift_of_all_cells_V": {"mean": -1.18, "standard_error": 0.075, "cells": 127, "mean_from_the_stack_with_no_layer": -0.92}, "r2SCAN": {"vacuum_step_hafnia_less_silica_eV": 0.685, "slab_gap_eV": 3.394, "highest_filled_state_shares": {"Si": 0.0, "O": 0.95, "Hf": 0.05, "Ba": 0.0, "Nb": 0.0}, "lowest_empty_state_shares": {"Si": 0.18, "O": 0.67, "Hf": 0.0, "Ba": 0.15, "Nb": 0.0}, "threshold_shift_V": -2.99, "largest_force_left_eV_per_angstrom": 0.077, "dopants": {"Ba": {"effective_coordination_number": 5.1, "oxygen_bond_angstrom": 2.692, "share_of_its_oxygens_on_Si": 0.73, "share_of_its_oxygens_on_Hf": 0.35}, "Nb": {"effective_coordination_number": 5.16, "oxygen_bond_angstrom": 1.943, "share_of_its_oxygens_on_Si": 0.09, "share_of_its_oxygens_on_Hf": 0.82}}, "Si_O_Si_bridges": 41, "oxygens_on_one_Si": 14, "O_O_bonds": 0}, "structure_from_the_learned_potentials": {"cell_angstrom": [10.5, 10.5, 30.0], "elements": "Si O Si Si Si O O Si O O Si O O O O O Si O Si O O O O Si O Si Si O O O O Si O O O Si Si Si O O O Si Si Si Si O Si O O O O O O Si O O Si O O O O O O O O O Si O O Si O O Hf Hf O O O O Hf O Hf O O O O O O O Hf O O O O Hf Hf O O O Hf Hf O O Hf Hf O O O Hf O O O O O O O Hf Hf O Hf O O O O O O O O Hf O Hf O Hf Hf O O Hf O Hf O Hf O Hf Hf O O O O Ba Ba O Ba Nb Nb O O O Ba Ba O O Ba O O", "tags": "0001010000011000011101010110001101000011101101101010110000110100111010112122212111221112112122221221222122112211222122111122111212112112212211111111111111111111111", "positions_angstrom": [[4.517, 4.554, 6.285], [3.075, 4.313, 6.979], [4.161, 9.939, 6.302], [6.385, 10.251, 11.996], [8.043, 7.101, 6.368], [3.895, 0.908, 10.371], [4.951, 3.144, 5.629], [3.866, 0.668, 8.783], [1.1, 3.578, 8.645], [8.564, 9.489, 8.734], [5.426, 1.963, 6.646], [9.762, 0.693, 10.685], [9.792, 2.255, 12.961], [9.339, 2.092, 8.374], [1.422, 2.11, 6.538], [8.844, 5.83, 5.772], [1.598, 0.598, 7.119], [6.199, 1.391, 11.757], [3.005, 1.455, 11.648], [7.642, 9.65, 11.087], [9.036, 8.365, 6.43], [3.503, 2.336, 18.399], [6.899, 2.22, 7.211], [10.011, 6.314, 17.068], [2.257, 0.732, 8.597], [5.574, 5.621, 11.288], [9.043, 9.803, 10.299], [7.51, 6.721, 7.866], [4.508, 1.939, 8.0], [8.569, 0.456, 6.477], [2.258, 9.067, 11.028], [0.909, 8.403, 11.749], [5.689, 4.797, 7.392], [4.032, 6.022, 11.601], [2.621, 10.382, 6.083], [6.006, 6.187, 8.164], [9.541, 4.578, 6.487], [8.461, 1.982, 6.992], [5.073, 9.367, 11.507], [5.935, 6.146, 9.749], [1.4, 6.806, 11.894], [9.264, 9.726, 7.267], [4.151, 2.006, 16.898], [5.48, 2.833, 12.203], [1.624, 3.633, 7.092], [1.474, 1.88, 11.39], [10.338, 2.005, 11.526], [5.227, 0.574, 5.831], [5.744, 2.584, 16.905], [0.638, 4.596, 6.228], [3.381, 8.06, 13.111], [5.017, 7.252, 7.444], [10.079, 8.53, 10.683], [3.546, 9.279, 12.041], [9.304, 4.631, 8.121], [4.519, 5.859, 5.294], [5.155, 7.275, 5.817], [0.322, 10.137, 7.311], [6.763, 10.024, 13.508], [3.159, 0.222, 12.742], [6.736, 7.377, 5.433], [9.37, 7.183, 18.365], [4.384, 8.617, 5.396], [4.37, 9.854, 7.942], [2.802, 5.563, 13.918], [9.855, 3.4, 10.597], [2.88, 6.515, 12.668], [8.979, 3.137, 5.97], [0.414, 8.975, 13.138], [10.008, 3.449, 9.006], [3.842, 2.689, 12.224], [10.22, 4.765, 17.567], [3.756, 2.848, 23.185], [1.795, 5.818, 20.814], [9.0, 1.437, 22.7], [3.758, 1.475, 24.66], [2.009, 3.966, 22.883], [3.475, 5.426, 17.658], [0.258, 2.851, 23.181], [6.584, 8.248, 18.708], [5.244, 1.151, 20.549], [3.784, 5.505, 20.762], [5.505, 1.437, 22.699], [3.754, 6.735, 24.631], [0.205, 2.463, 21.045], [10.202, 5.403, 20.475], [0.596, 1.448, 15.596], [2.011, 9.222, 22.871], [5.378, 7.109, 20.208], [8.615, 2.754, 19.577], [7.257, 4.296, 24.704], [8.602, 0.504, 18.515], [3.753, 4.293, 24.706], [0.26, 8.105, 23.152], [5.505, 5.444, 24.269], [9.005, 3.963, 22.889], [7.016, 9.426, 16.482], [3.763, 9.532, 24.69], [9.01, 0.181, 24.277], [8.313, 9.013, 18.047], [5.505, 3.963, 22.894], [0.259, 4.296, 24.698], [7.26, 8.102, 23.156], [4.232, 4.182, 19.335], [0.256, 6.735, 24.623], [5.502, 6.69, 22.677], [3.764, 2.643, 21.053], [9.156, 7.244, 20.508], [5.514, 9.22, 22.874], [2.009, 6.695, 22.673], [1.888, 6.953, 19.27], [9.796, 9.76, 16.606], [7.254, 1.478, 24.661], [0.261, 9.533, 24.69], [0.259, 1.477, 24.651], [7.122, 1.997, 18.328], [3.761, 8.103, 23.153], [7.254, 6.736, 24.632], [10.308, 3.771, 19.319], [1.872, 3.994, 19.772], [1.972, 9.081, 17.945], [5.874, 2.882, 19.685], [9.001, 6.692, 22.674], [7.263, 9.532, 24.695], [5.732, 5.505, 19.143], [9.0, 9.204, 20.013], [4.157, 8.077, 18.75], [2.008, 5.444, 24.262], [7.234, 0.85, 20.873], [7.254, 2.849, 23.187], [4.149, 0.397, 16.573], [5.24, 9.314, 17.422], [9.006, 5.443, 24.264], [0.638, 1.953, 18.439], [7.232, 7.519, 21.089], [5.512, 0.181, 24.278], [2.013, 1.439, 22.698], [2.04, 1.759, 20.189], [9.009, 9.22, 22.872], [2.012, 0.181, 24.276], [0.817, 0.064, 20.336], [2.166, 9.024, 19.948], [9.2, 0.791, 20.558], [0.499, 7.872, 21.096], [6.003, 3.317, 13.619], [3.42, 0.183, 20.218], [3.978, 7.99, 16.223], [8.545, 8.403, 14.39], [7.719, 1.725, 14.412], [8.626, 2.256, 16.745], [8.638, 6.181, 10.602], [10.089, 1.105, 17.061], [2.776, 7.197, 17.492], [5.768, 3.999, 11.089], [9.016, 6.467, 15.839], [6.749, 6.24, 12.175], [1.219, 3.954, 15.19], [2.035, 9.754, 15.238], [5.825, 0.422, 18.673], [3.682, 8.109, 21.123], [5.02, 4.945, 15.395], [1.04, 6.796, 16.607], [3.408, 2.903, 15.783]]}, "structure_after_r2SCAN": {"cell_angstrom": [10.5, 10.5, 30.0], "elements": "Si O Si Si Si O O Si O O Si O O O O O Si O Si O O O O Si O Si Si O O O O Si O O O Si Si Si O O O Si Si Si Si O Si O O O O O O Si O O Si O O O O O O O O O Si O O Si O O Hf Hf O O O O Hf O Hf O O O O O O O Hf O O O O Hf Hf O O O Hf Hf O O Hf Hf O O O Hf O O O O O O O Hf Hf O Hf O O O O O O O O Hf O Hf O Hf Hf O O Hf O Hf O Hf O Hf Hf O O O O Ba Ba O Ba Nb Nb O O O Ba Ba O O Ba O O", "tags": "0001010000011000011101010110001101000011101101101010110000110100111010112122212111221112112122221221222122112211222122111122111212112112212211111111111111111111111", "positions_angstrom": [[4.517, 4.554, 6.285], [3.075, 4.313, 6.979], [4.161, 9.939, 6.302], [6.399, 10.166, 12.017], [8.043, 7.101, 6.368], [3.89, 0.884, 10.368], [4.951, 3.144, 5.629], [3.866, 0.668, 8.783], [1.1, 3.578, 8.645], [8.564, 9.489, 8.734], [5.426, 1.963, 6.646], [9.786, 0.637, 10.644], [9.709, 2.139, 12.94], [9.339, 2.092, 8.374], [1.422, 2.11, 6.538], [8.844, 5.83, 5.772], [1.598, 0.598, 7.119], [6.196, 1.303, 11.783], [3.005, 1.397, 11.672], [7.647, 9.592, 11.08], [9.036, 8.365, 6.43], [3.718, 2.158, 18.397], [6.899, 2.22, 7.211], [10.173, 6.16, 17.126], [2.257, 0.732, 8.597], [5.514, 5.52, 11.264], [9.05, 9.746, 10.308], [7.51, 6.721, 7.866], [4.508, 1.939, 8.0], [8.569, 0.456, 6.477], [2.267, 8.984, 11.001], [0.921, 8.339, 11.75], [5.689, 4.797, 7.392], [3.97, 5.926, 11.539], [2.621, 10.382, 6.083], [6.006, 6.187, 8.164], [9.541, 4.578, 6.487], [8.461, 1.982, 6.992], [5.079, 9.307, 11.492], [5.92, 6.089, 9.743], [1.392, 6.738, 11.906], [9.264, 9.726, 7.267], [4.382, 1.83, 16.909], [5.497, 2.757, 12.209], [1.624, 3.633, 7.092], [1.471, 1.828, 11.418], [10.327, 1.934, 11.529], [5.227, 0.574, 5.831], [5.973, 2.406, 16.924], [0.638, 4.596, 6.228], [3.402, 7.976, 13.079], [5.017, 7.252, 7.444], [10.084, 8.469, 10.683], [3.551, 9.202, 12.018], [9.304, 4.631, 8.121], [4.519, 5.859, 5.294], [5.155, 7.275, 5.817], [0.322, 10.137, 7.311], [6.789, 9.902, 13.518], [3.16, 0.135, 12.724], [6.736, 7.377, 5.433], [9.569, 7.023, 18.429], [4.384, 8.617, 5.396], [4.37, 9.854, 7.942], [2.852, 5.494, 13.933], [9.868, 3.352, 10.597], [2.878, 6.43, 12.672], [8.979, 3.137, 5.97], [0.449, 8.924, 13.136], [10.008, 3.449, 9.006], [3.859, 2.607, 12.269], [10.382, 4.611, 17.626], [3.992, 2.582, 23.246], [2.039, 5.614, 20.866], [9.235, 1.171, 22.761], [3.994, 1.21, 24.721], [2.245, 3.7, 22.944], [3.623, 5.211, 17.636], [0.493, 2.586, 23.242], [6.771, 8.103, 18.802], [5.459, 0.961, 20.607], [4.029, 5.29, 20.786], [5.741, 1.172, 22.76], [3.99, 6.47, 24.692], [0.432, 2.249, 21.08], [10.437, 5.214, 20.517], [0.786, 1.286, 15.623], [2.247, 8.957, 22.932], [5.596, 6.876, 20.252], [8.848, 2.582, 19.608], [7.493, 4.031, 24.765], [8.818, 0.33, 18.56], [3.989, 4.028, 24.766], [0.496, 7.84, 23.212], [5.741, 5.178, 24.33], [9.241, 3.697, 22.95], [7.183, 9.212, 16.54], [3.998, 9.266, 24.75], [9.246, -0.084, 24.338], [8.497, 8.843, 18.145], [5.74, 3.698, 22.954], [0.495, 4.03, 24.759], [7.495, 7.837, 23.217], [4.442, 3.981, 19.349], [0.492, 6.47, 24.684], [5.738, 6.425, 22.738], [3.98, 2.418, 21.092], [9.392, 7.045, 20.58], [5.75, 8.955, 22.935], [2.245, 6.43, 22.734], [2.124, 6.746, 19.311], [9.972, 9.581, 16.642], [7.49, 1.212, 24.722], [0.497, 9.268, 24.75], [0.495, 1.211, 24.712], [7.335, 1.823, 18.394], [3.997, 7.838, 23.214], [7.49, 6.47, 24.693], [10.534, 3.594, 19.373], [2.098, 3.788, 19.809], [2.198, 8.887, 17.99], [6.071, 2.697, 19.724], [9.237, 6.426, 22.735], [7.499, 9.267, 24.756], [5.923, 5.317, 19.1], [9.202, 9.017, 20.091], [4.365, 7.849, 18.779], [2.244, 5.178, 24.323], [7.459, 0.719, 20.883], [7.49, 2.584, 23.247], [4.359, 0.222, 16.583], [5.42, 9.138, 17.502], [9.242, 5.178, 24.325], [0.84, 1.781, 18.449], [7.46, 7.25, 21.128], [5.748, -0.084, 24.339], [2.248, 1.174, 22.759], [2.261, 1.547, 20.216], [9.245, 8.955, 22.933], [2.248, -0.084, 24.336], [1.048, -0.141, 20.343], [2.395, 8.815, 20.006], [9.432, 0.605, 20.606], [0.747, 7.657, 21.148], [6.068, 3.284, 13.586], [3.655, -0.032, 20.229], [4.175, 7.789, 16.257], [8.658, 8.362, 14.536], [7.672, 1.623, 14.512], [8.795, 2.066, 16.76], [8.635, 6.082, 10.818], [10.269, 0.932, 17.084], [2.961, 7.008, 17.53], [5.726, 3.902, 11.049], [9.173, 6.345, 15.902], [6.662, 6.13, 12.191], [1.474, 3.831, 15.43], [2.211, 9.582, 15.309], [6.037, 0.251, 18.709], [3.9, 7.867, 21.168], [5.184, 4.867, 15.454], [1.206, 6.625, 16.658], [3.667, 2.732, 15.783]]}, "run_times": ["melt and quench of 2 cells with the learned potential PET-MAD, 64 runs (163 atoms): 2,901 to 10,385 s each on 4 vCPUs (AMD EPYC, Intel Xeon).", "r²SCAN relaxation, 127 runs (163 atoms): 127 to 1,508 s each on 16 vCPUs (AMD EPYC, Intel Xeon).", "HSE06 single point, 4 runs (163 atoms): 476 to 915 s each on 16 vCPUs (AMD EPYC, Intel Xeon)."]}